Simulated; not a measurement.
{"formula": "ScAl2", "space_group": "Fd-3m", "property": "relaxed structure and ground state", "method": {"name": "B3LYP", "program": "dft", "in_general": "The crystal is relaxed with density functional theory in a plane-wave PAW code, using B3LYP, a hybrid functional that was fitted to molecules, with a fifth of exact exchange, with spin. DFT starts from a learned potential's guess (PET-MAD or PET-OMat) where that lies near the starting structure, and from the starting structure too where the guess goes far. A few collinear magnetic orders are tried wherever a moment survives, and the relaxation keeps the starting symmetry unless such an order lowers it. All this is at 0 K, for perfectly ordered crystals, without zero-point energy, spin–orbit coupling, a Hubbard U or long-range dispersion forces. Here r²SCAN relaxes each crystal first and searches its magnetic orders. B3LYP then relaxes it again on a coarser k-mesh, and its energy is corrected to the usual mesh by the change that r²SCAN shows between the two. In HSE06, where we tested it, that leaves an error of about 2 meV per atom in an insulator, and up to 20 in a metal. Where both functionals give a crystal no moments and a gap of over 0.15 eV, and r²SCAN shows that the coarser mesh displaces its structure, that is corrected in the same way."}, "notes": ["B3LYP began from r²SCAN's result, and ran on a coarser k-mesh. Its energy is corrected to the usual mesh by the change that r²SCAN shows between the two, which in a metal leaves it uncertain by 5 to 20 meV per atom."], "values": {"volume_Å3_per_atom": 18.26, "density_g_per_cm3": 3.0, "formation_energy_eV_per_atom": -0.542, "band_gap_eV": 0.0, "magnetic_order": "none"}, "structure": {"origin_choice": 2, "cell": {"a": 7.596}, "sites": [["Sc", "8a", 0.125, 0.125, 0.125], ["Al", "16d", 0.5, 0.5, 0.5]], "relaxed_in": "B3LYP", "starting_structure": "a calculated one from the Materials Project", "before_relaxation": {"space_group": "Fd-3m", "origin_choice": 2, "cell": {"a": 7.555}, "sites": [["Sc", "8a", 0.125, 0.125, 0.125], ["Al", "16d", 0.5, 0.5, 0.5]]}}, "notes_on_the_results": {"notes": ["Relaxed ScAl₂: space group Fd-3m, 6 atoms in the primitive cell, 18.26 Å³ per atom, 3.00 g/cm³", "Neighbours: Sc has 12 Al at 3.15 Å and 4 Sc at 3.29 Å. Al has 6 Al at 2.69 Å and 6 Sc at 3.15 Å [icosahedron].", "Formation energy: −0.542 eV per atom, from hcp Sc (space group P6_3/mmc, ferromagnetic in the lowest state that our search found in B3LYP, unlike the real metal) and fcc Al (space group Fm-3m).", "Magnetism: no moments. No lower state with moments came from a search in r²SCAN.", "r²SCAN had relaxed the crystal to 17.98 Å³ per atom.", "Band gap (B3LYP): none, so it is a metal."]}, "run_times": {"this_calculation": ["r²SCAN single point, 13 runs: from 4 s (6 atoms, 9×9×9 k-mesh) to 12 s (12 atoms, 256 k-points, spin-polarised, light settings) on 4 vCPUs, summing to 88 s.", "r²SCAN single point (12 atoms, 216 k-points, spin-polarised, light settings): 6 s on 16 vCPUs (AMD EPYC).", "r²SCAN relaxation (6 atoms, 7×7×7 k-mesh, 5 steps): 6 s on 4 vCPUs (AMD EPYC).", "B3LYP relaxation (6 atoms, 5×5×5 k-mesh, 4 steps): 33 s on 16 vCPUs (Intel Xeon).", "Together these used 17 vCPU-minutes."]}}